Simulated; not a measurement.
{"formula": "BaLaCu10", "space_group": "Pmmm", "property": "relaxed structure and formation energy", "method": {"name": "r²SCAN", "program": "dft", "known_error": "On alloys and other crystals with few anions or none in our tests, it missed measured formation enthalpies by 0.05 eV per atom and volumes by 1.5% on average. Its competing phases and elements may have used any of our builds. Put on one zero, their energies agreed within 0.13 meV per atom in nine of ten, but about one magnetic run in fifty ended in another state."}, "notes": ["A learned potential took the relaxation's first steps, and DFT finished it. No distortion of lower symmetry was looked for, except any that an order of spins or orbitals brings, so the crystal may be unstable against one.", "The hull is built from a list of measured and predicted phases of these elements, in the same method. Most of those were relaxed by a learned potential and then loosely by DFT, which in a few left the potential's cell as it was.", "In our tests the cohesive energies of 22 transition metals missed by 0.4 eV per atom on average, and a compound carries its elements' errors in proportion.", "The states at the Fermi level are averaged over about 0.1 eV.", "A label such as Cu1 counts that element's sites, in the structure's order.", "The formation energy is relative to bcc Ba, double hcp La and fcc Cu.", "Our list of phases has no other structure of this formula, so none was compared."], "structure": {"cell": {"a": 3.996, "b": 5.294, "c": 9.133}, "sites": [["Ba", "1a", 0, 0, 0], ["La", "1g", 0, 0.5, 0.5], ["Cu", "1d", 0.5, 0, 0.5], ["Cu", "1f", 0.5, 0.5, 0], ["Cu", "2q", 0, 0, 0.3386], ["Cu", "2r", 0, 0.5, 0.1729], ["Cu", "4v", 0.5, 0.2575, 0.2611]], "relaxed_in": "r²SCAN", "before_relaxation": {"source": "a calculated one from the Alexandria database", "space_group": "Pmmm", "cell": {"a": 4.018, "b": 5.387, "c": 9.237}, "sites": [["Ba", "1a", 0, 0, 0], ["La", "1g", 0, 0.5, 0.5], ["Cu", "1d", 0.5, 0, 0.5], ["Cu", "1f", 0.5, 0.5, 0], ["Cu", "2q", 0, 0, 0.3396], ["Cu", "2r", 0, 0.5, 0.1749], ["Cu", "4v", 0.5, 0.2575, 0.2618]]}}, "values": {"formation_energy_eV_per_atom": -0.045, "energy_above_hull_meV_per_atom": 40, "cohesive_energy_eV_per_atom": 3.79, "band_gap_eV": 0.0, "states_at_fermi_level_per_eV_per_atom": 0.48, "unenhanced_sommerfeld_coefficient_mJ_per_K2_per_mol_of_atoms": 1.14, "density_g_per_cm3": 7.84, "volume_Å3_per_atom": 16.1, "magnetic_order": "none", "dimensions_of_bonding": 3, "is_polar": false, "nearest_neighbours_Å": {"Cu–Cu": 2.48, "La–Cu": 2.99, "Ba–Cu": 3.08}, "neighbours": {"Ba": "18 Cu at 3.08 to 3.40 Å and 2 Ba at 4.00 Å", "La": "18 Cu at 2.99 to 3.32 Å and 2 La at 4.00 Å", "Cu1": "8 Cu (4 at 2.48 and 4 at 2.57 Å) and 4 La at 3.32 Å [icosahedron]", "Cu2": "8 Cu (4 at 2.55 and 4 at 2.71 Å) and 4 Ba at 3.32 Å [icosahedron]", "Cu3": "9 Cu (6 at 2.48 to 2.52 and 3 at 2.95 to 3.05 Å), 2 La at 3.03 Å and 1 Ba at 3.09 Å", "Cu4": "8 Cu (4 at 2.51, 2 at 2.55 and 2 at 3.05 Å), 1 La at 2.99 Å and 2 Ba at 3.08 Å", "Cu5": "8 Cu at 2.51 to 2.73 Å, 2 La at 3.22 Å and 2 Ba at 3.40 Å [icosahedron]"}, "lowest_mixture_of_other_formulas": [{"formula": "LaCu13", "space_group": "Fm-3c", "share_of_atoms": 0.583, "formation_energy_eV_per_atom": -0.077, "structure_is_from": "the Materials Project"}, {"formula": "LaCu5", "space_group": "P6/mmm", "share_of_atoms": 0.25, "formation_energy_eV_per_atom": -0.137, "structure_is_from": "the Materials Project"}, {"formula": "BaCu", "space_group": "P6_3/mmc", "share_of_atoms": 0.167, "formation_energy_eV_per_atom": -0.039, "structure_is_from": "the Materials Project"}], "energy_above_that_mixture_meV_per_atom": 40}, "notes_on_the_results": {"notes": ["The relaxed crystal is itself among the listed phases, one from Alexandria.", "No lower state came from starting with parallel spins."]}, "run_times": {"relaxation_and_ground_state": ["The learned potential PET-MAD, first guess at the structure, which DFT may not use (12 atoms): 14 s on 4 vCPUs (AMD EPYC).", "r²SCAN single point, 5 runs (12 atoms): from 15 s (48 k-points, spin-polarised) to 33 s (448 k-points) on 4 vCPUs (Intel Xeon), summing to 2.0 min.", "r²SCAN relaxation (12 atoms, 210 k-points, 5 steps): 29 s on 4 vCPUs (Intel Xeon 6975P-C).", "r²SCAN single point with band energies (12 atoms, 210 k-points, bands at 225 k-points): 62 s on 4 vCPUs (Intel Xeon Platinum 8488C).", "Together these used 15 vCPU-minutes."]}}